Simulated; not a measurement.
{"formula": "V3Mn4Co", "space_group": "P4/mmm", "property": "electric field gradients and quadrupole couplings", "method": {"name": "r²SCAN", "program": "dft", "known_error": "In our tests on 74 crystals, none a known magnet or with a U, 83 quadrupole couplings lay typically 10% from the measured ones, but small ones can be far off, and in four salts with nearly degenerate d orbitals Fe's Mössbauer splittings were mostly 1.6 to 3 times too large."}, "notes": ["The gradients are for atoms at rest. Vzz is the tensor's principal value of largest size. A coupling is the size of eQVzz/h, for the isotope's tabulated quadrupole moment Q (Stone, IAEA, INDC(NDS)-0833, 2021). A site's number counts its element's sites in the structure's order.", "The gradients are those of the magnetic state, whose order, uneven filling of the orbitals or slight distortion can give a site a gradient or an asymmetry that the structure's symmetry forbids. Where it makes a site's atoms differ, the largest is given. An NQR line leaves out the hyperfine field of that order, which would split it.", "The remaining notes are on the crystal's structure and ground state.", "r²SCAN puts the magnetic metals Cr, Fe and Co too low in energy beside many of their compounds, so one that has been made can seem unstable, most of all where that element is among its competing phases.", "r²SCAN can give a metal moments that are too large, or that the real one lacks, and can choose the wrong order.", "r²SCAN's large moments on V made several metals' volumes over 5% too large in our tests."], "caution": "Some of these results are doubtful; see the notes after them.", "structure": {"cell": {"a": 2.951, "c": 11.69}, "sites": [["V", "1a", 0, 0, 0], ["V", "2g", 0, 0, 0.2531], ["Mn", "2h", 0.5, 0.5, 0.1272], ["Mn", "2h", 0.5, 0.5, 0.3821], ["Co", "1b", 0, 0, 0.5]], "relaxed_in": "r²SCAN", "starting_structure": "a calculated one from the Alexandria database"}, "values": {"sites": {"V1": {"Vzz_1e21_V_per_m2": -0.17, "asymmetry": 0.0, "Vzz_axis": "along c", "isotope": "51V", "quadrupole_coupling_size_MHz": 0.211, "highest_NQR_line_MHz": 0.045}, "V2": {"Vzz_1e21_V_per_m2": -0.24, "asymmetry": 0.0, "Vzz_axis": "along c", "isotope": "51V", "quadrupole_coupling_size_MHz": 0.297, "highest_NQR_line_MHz": 0.064}, "Mn1": {"Vzz_1e21_V_per_m2": 0.2, "asymmetry": 0.0, "isotope": "55Mn", "quadrupole_coupling_size_MHz": 1.59, "highest_NQR_line_MHz": 0.478}, "Mn2": {"Vzz_1e21_V_per_m2": 0.43, "asymmetry": 0.0, "isotope": "55Mn", "quadrupole_coupling_size_MHz": 3.45, "highest_NQR_line_MHz": 1.04}, "Co": {"Vzz_1e21_V_per_m2": -0.06, "asymmetry": 0.0, "isotope": "59Co", "quadrupole_coupling_size_MHz": 0.65, "highest_NQR_line_MHz": 0.139}}}, "ground_state": {"method": "r²SCAN", "program": "dft", "energy_above_hull_meV_per_atom": 22, "magnetic_order": "ferrimagnetic"}, "notes_on_the_results": {"notes": ["By Löwdin's projections, V1's d orbitals hold 3.94 electrons, and dxy + dx²−y² − (dxz + dyz)/2 − dz² is +0.01, with z along the axis of Vzz; V2's d orbitals hold 3.94 electrons, and dxy + dx²−y² − (dxz + dyz)/2 − dz² is 0.00, with z along the axis of Vzz. These counts move charge from anions to cations, so they compare only between sites with like neighbours, and to about 0.03 electron. A positive imbalance makes Vzz more positive, but uneven p orbitals, which aren't counted, often outweigh it.", "At Mn1, Mn2 and Co, a coarser mesh of k-points may change the gradient by up to a quarter, or by 0.04 × 10²¹ V/m² where it is small."]}, "run_times": {"this_property": ["r²SCAN single point with electric field gradients, 2 runs (8 atoms, spin-polarised): 52 s (1,800 k-points) and 77 s (3,920 k-points) on 16 vCPUs (AMD EPYC).", "r²SCAN single point (8 atoms, 864 k-points, spin-polarised): 2.0 min on 4 vCPUs (AMD EPYC).", "Together these used 42 vCPU-minutes."]}}